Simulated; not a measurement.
{"formula": "Hf4InC2S", "space_group": "P-6m2", "property": "Bader charges", "method": {"name": "r²SCAN, with Bader's analysis of the density", "program": "our DFT code", "known_error": "In our tests on over 100 crystals, our DFT code's and VASP's mean charges of an element differed by 0.01 e in the median, and by about 0.3 e at most, in perchlorates, where our DFT code's match a calculation with all the electrons."}, "notes": ["Sites are numbered by element in the order of the structure's list, and are given only where an element's atoms differ by 0.05 e or more.", "A Bader charge is not an oxidation state: in a salt it's usually smaller, and in an alloy it also counts how the atoms share the space.", "Our own script averages the atoms' charges, and gives any maximum of the density on a bond between two like atoms of a non-metal or metalloid to those atoms.", "Electrons between the atoms, as in an electride, count as an atom's unless the density has a maximum there.", "The values leave out spin–orbit coupling."], "values": {"mean_charges_e": {"Hf": 1.74, "In": -0.93, "C": -2.3, "S": -1.42}, "charges_of_unlike_sites_e": {"Hf1": 1.86, "Hf2": 1.61}, "mean_basin_volumes_Å3": {"Hf": 13.3, "In": 27.9, "C": 14.3, "S": 20.3}}, "structure": {"cell": {"a": 3.346, "c": 13.388}, "sites": [["Hf", "2g", 0, 0, 0.3643], ["Hf", "2h", "1/3", "2/3", 0.1838], ["In", "1a", 0, 0, 0], ["C", "2i", "2/3", "1/3", 0.274], ["S", "1d", "1/3", "2/3", 0.5]], "relaxed_in": "r²SCAN", "starting_structure": "a calculated one from the Open Quantum Materials Database"}, "ground_state": {"method": "r²SCAN", "program": "our DFT code", "energy_above_hull_meV_per_atom": 0, "magnetic_order": "none"}, "run_times": {"this_property": ["Our DFT code, r²SCAN single point with Bader charges (8 atoms, 900 k-points): 37 s on 4 vCPUs (AMD EPYC)."]}}